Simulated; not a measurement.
{"formula": "AgCu2PS4", "space_group": "Pmn2_1", "property": "point defect", "of": {"defect": "interstitial Cu"}, "method": {"name": "r²SCAN supercell at one k-point, searched from several starting structures in PBEsol, corrected for its size, and set against HSE06's band edges", "program": "VASP 6.6.1, with our DFT code for the band edges and the permittivity, and pydefect 0.10.1 for the correction", "known_error": "This sort of defect wasn't checked systematically, but donors' levels deeper than 0.1 eV were 0.4 eV from measured ones on average, and anion vacancies' 0.6 eV; formation energies were 0.5 eV off for Schottky and Frenkel pairs, nearly all in halides, and a like calculation of neutral oxygen vacancies was 0.8 eV off."}, "notes": ["Charges from +3 to −1 were calculated, in a supercell of 64 atoms whose images lie 11.6 Å apart. There, at one mean-value k-point, away from Γ, VASP relaxed nine defect structures with PBEsol, and then, with r²SCAN, the best at each charge that the defect held. A relaxation stops, often at its first step in the second functional, once it is predicted to gain under 4 meV more in the first or 8 meV in the second, and that gain is counted. One that runs out of steps may have up to 50 meV left. The size correction (after Kumagai and Oba) uses a static permittivity of 9.3 to 9.8 by axis.", "Where Cu has a partly filled d or f shell, its levels are less sure, since r²SCAN misplaces such a shell.", "Only its likeliest places were calculated, so a lower one may have been missed. Only the nearest neighbours are listed, so longer bonds may be left out. HSE06 often makes so wide a gap too narrow, by a few tenths of an eV or, in the widest, by over 2 eV, so levels may lie further from one edge or both than is given, and one just inside the true gap may be missed. The edges' error also passes into the formation energies of charged states, and of those with a shallow or localised carrier.", "The remaining notes are on the crystal's structure and ground state.", "r²SCAN puts Cu's and Ag's filled d levels too high, so such a compound's gap is typically 0.6 to 1.1 eV too narrow, and can close."], "caution": "Some of these results are doubtful; see the notes after them.", "values": {"host_band_gap_eV": 2.42, "stable_charges": [1, -1], "further_charges_may_be_stable": true, "transition_levels": [{"charges": "+1/-1", "above_valence_band_eV": 1.69, "below_conduction_band_eV": 0.73}], "formation_energy_with_fermi_level_at_valence_band_top_eV": {"+1": 0.52, "-1": 3.9}, "formation_energy_with_fermi_level_in_mid_gap_eV": 1.73, "growth_for_these_energies": {"favours_the_defect": "most", "chemical_potentials_from_elements_at_0_K_eV": {"Cu": -0.27}, "in_equilibrium_with": ["elemental Ag", "solid Cu₃PS₄ from the Materials Project"]}, "opposite_growth": {"chemical_potentials_from_elements_at_0_K_eV": {"Cu": -0.72}, "in_equilibrium_with": ["solid Ag₃PS₄ from the Materials Project", "solid Cu₂PS₄ from Alexandria"], "adds_to_formation_energy_eV": 0.45}}, "structure": {"cell": {"a": 7.634, "b": 6.267, "c": 6.176}, "sites": [["Ag", "2a", 0, 0.1481, 0], ["Cu", "4b", 0.2486, 0.3189, 0.501], ["P", "2a", 0, 0.813, 0.5087], ["S", "2a", 0, 0.1344, 0.5936], ["S", "2a", 0, 0.7789, 0.1741], ["S", "4b", 0.2204, 0.6624, 0.6334]], "relaxed_in": "r²SCAN", "starting_structure": "a calculated one from the Materials Project"}, "ground_state": {"method": "r²SCAN", "program": "our DFT code", "energy_above_hull_meV_per_atom": 0, "magnetic_order": "none"}, "notes_on_the_results": {"notes": ["Aligned by the mean electrostatic potential, HSE06's valence-band top lies 0.68 eV below r²SCAN's, and its conduction-band bottom 0.20 eV above r²SCAN's, whose gap is 1.53 eV with the supercell's settings. Unless it is said below, a deep level stays put while those edges move, so its depth changes by that edge's shift.", "The level (+1/−1) takes more than one electron at once, but there the charge 0 lies 0.03 eV higher with its electron self-trapped (and its self-interaction taken out), so near that a negative U isn't shown.", "At a charge of +1, it has 3 S at 2.23 to 2.49 Å, 2 Cu at 2.51 to 2.66 Å and 1 Ag at 2.66 Å. At a charge of −1, it has 3 S at 2.19 to 2.46 Å, 1 Cu at 2.49 Å and 1 P at 2.60 Å, and one S atom has moved 1.0 Å off its site.", "From its element at 0 K, whatever else that would form, it costs 0.27 eV less.", "The following capture's numbers are only for information, and aren't settled, since one of its two states is never stable. At a charge of 0 the defect can capture a hole from the valence-band top, which frees 1.72 eV. The atoms then move, by 5.1 amu^½ Å in mass-weighted distance, and give 0.61 eV to phonons, so the emission peaks at 1.12 eV. By the forces that set off that motion, the phonons' mean energy is 22 meV, and so the Huang–Rhys factor is 28. That makes the band 0.27 eV wide at half its height in the cold, and 0.43 eV at 300 K. The two states' parabolas cross 0.51 eV up, which is the classical barrier to capture without light. Any error in HSE06's gap passes into these energies. This capture is at the level (+1/0), 1.72 eV above the valence-band top and 0.70 eV below the conduction-band bottom. That isn't among the levels above, since the state at a charge of 0 misses being stable by 0.03 eV where it comes nearest. In that state the electron traps itself. 21% of its orbital is on one S, with 19% on one P, 7% on one Cu and 13% in all on two more S nearby. The first S's bond to P, of 2.12 Å, lengthens by 0.39 Å, its 3 bonds to Cu, of 2.24 to 2.40 Å, shorten by between 0.04 and 0.17 Å, and its bond to Ag, of 2.60 Å, shortens by 0.05 Å. The S moves 0.36 Å relative to those neighbours.", "With the Fermi level at the valence-band top, the formation energy is 2.25 eV at a charge of 0. By these runs that charge is never stable."]}, "run_times": {"this_property": ["Our DFT code, r²SCAN single point (16 atoms, 36 k-points): 14 s on 4 vCPUs (AMD EPYC).", "Our DFT code, HSE06 single point with band energies (16 atoms, 36 k-points, bands at 4 k-points): 96 s on 16 vCPUs (AMD EPYC).", "Our DFT code, r²SCAN single point with band energies (16 atoms, 64 k-points, bands at 4 k-points): 18 s on 4 vCPUs (AMD EPYC).", "Our DFT code, r²SCAN DFPT Γ-point phonons, permittivity and Born charges with their ground state (16 atoms, 54 k-points, 54-point k-mesh for the density and further k-points of its own for the field's response): 81 s on 16 vCPUs (AMD EPYC).", "pydefect, finite-size charge corrections, 17 runs: 2 to 3 s each on 4 vCPUs (Intel Xeon), summing to 36 s.", "Its runs, timed or not, include those on the perfect crystal, and any on an element, but not those behind its hull of competing phases."]}}